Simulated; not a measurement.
{"formula": "C2H2CdClN3", "space_group": "C2/c", "property": "effective masses", "method": {"name": "r²SCAN+rVV10 without spin–orbit coupling or phonons, as the bare bands' conductivity masses, averaged over each edge's carriers at 300 K", "program": "The DFT code and BoltzTraP2 26.3.1", "known_error": "We have no test on bands as narrow as its holes', whose masses depend strongly on the functional, and whose real carriers often hop as small polarons, while in our tests the electrons' masses of 12 semiconductors were 8% off HSE06's."}, "notes": ["A carrier's mass is the harmonic mean over directions.", "The distance to the next band is the least at one k-point, among the states within 0.1 eV of the edge.", "A density-of-states mass gives the effective density of states at 300 K, and can lie under the conductivity mass where a band isn't parabolic.", "Coordinates of k are in the reciprocal axes of the conventional cell.", "The remaining notes are on the crystal's structure and ground state.", "The gap in r²SCAN+rVV10 is typically 20 to 30% too narrow, by our tests."], "values": {"electron_mass_mₑ": 0.63, "electron_masses_by_direction_mₑ": {"at 4° from the normal to the bc plane": 0.52, "at 4° from c": 0.68, "along b": 0.72}, "electron_density_of_states_mass_mₑ": 0.62, "effective_density_of_conduction_states_at_300_K_per_cm3": 1.2e+19, "conduction_bottom_at": "Γ", "distance_to_the_next_conduction_band_eV": 0.45, "hole_mass_mₑ": 3.8, "hole_masses_by_direction_mₑ": {"along c": 3.1, "along b": 3.3, "normal to the bc plane": 5.8}, "hole_density_of_states_mass_mₑ": 3.2, "effective_density_of_valence_states_at_300_K_per_cm3": 1.5e+20, "valence_top_at": "zone-boundary point k = (0, 1, 0)", "distance_to_the_next_valence_band_eV": 0.01}, "structure": {"cell": {"a": 8.71, "b": 13.616, "c": 11.737, "beta": 93.35}, "sites": [["Cd", "4e", 0, 0.1278, 0.25], ["Cd", "8f", 0.1568, 0.2151, 0.6454], ["C", "8f", 0.0752, 0.4515, 0.2721], ["C", "8f", 0.1198, 0.3503, 0.9868], ["C", "8f", 0.2369, 0.1142, 0.036], ["N", "4e", 0, 0.301, 0.25], ["N", "8f", 0.0681, 0.2978, 0.8954], ["N", "8f", 0.1179, 0.357, 0.2853], ["N", "8f", 0.1735, 0.3013, 0.8186], ["N", "8f", 0.2074, 0.1456, 0.1413], ["H", "8f", 0.0522, 0.3592, 0.0599], ["H", "8f", 0.1526, 0.4891, 0.7939], ["H", "8f", 0.1572, 0.0693, 0.9854], ["Cl", "4e", 0, 0.9294, 0.25], ["Cl", "8f", 0.184, 0.133, 0.4424]], "relaxed_in": "r²SCAN+rVV10", "starting_structure": "a measured one from the Crystallography Open Database"}, "ground_state": {"method": "r²SCAN+rVV10", "program": "dft", "energy_above_hull_meV_per_atom": 197, "magnetic_order": "none"}, "run_times": {"this_property": ["r²SCAN+rVV10 single point with band energies, 6 runs (54 atoms, 18 k-points): from 19 s (bands at 24 k-points) to 94 s (bands at 320 k-points) on 16 vCPUs (AMD EPYC), summing to 5.6 min.", "BoltzTraP2, band interpolation and Boltzmann transport (54 atoms, 10 bands, 512 irreducible k-points): 10 s on 4 vCPUs (AMD EPYC).", "Together these used 90 vCPU-minutes."]}}